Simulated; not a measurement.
{"step": "Co(CH3N(CH2)CH2CH2N(CH3)CH3)Cl2* → CoCl2* + CH3N(CH2)CH2CH2N(CH3)CH3*", "face": "CoSi(100)", "about": "Part of a network of reactions for the thermal atomic layer deposition of CoSi on itself. The slab was cut from the crystal at rev-vdW-DF2's lattice (a = 4.419 Å), and is 7.5 Å thick, with its lowest 50% of atoms held and Co and Si outermost. In rev-vdW-DF2 it had the lowest surface energy, by only 1 to 3%, of 29 endings of 6 low-index faces that aren't polar, each in its smallest cell, at chemical potentials midway between those of the film's equilibria with its two neighbouring solids. In rev-vdW-DF2's tests of this slab with Cl, CO and an adatom, a finer k-mesh than the energies' moved an energy of adsorption by up to 0.008 eV (0.5%), a wider cell (where the site was the same) by 0.005 eV (0.3%), and more held layers by 0.01 eV (0.7%), where the percentages are of those energies' mean size. The clean slab has no moment in rev-vdW-DF2, but r²SCAN+rVV10 has a magnetic state that is 20 meV an atom lower, which isn't used.", "method": "Plane-wave PAW DFT in our DFT code. rev-vdW-DF2 made the structures and vibrations, from starts that learned potentials proposed, and r²SCAN+rVV10, optB88-vdW and RPBE are single points on those structures. optB88-vdW is close kin to rev-vdW-DF2, so their agreement shows little, and RPBE has no dispersion, so it binds large fragments too weakly. A star marks what is adsorbed. Each fragment is alone in its cell on a clean face, where a film that grows is crowded and rough. Energies are electronic, with no zero-point energy unless they say so. The slab is Co64Si64, with its lowest 64 atoms held, in a cell of 1.56 nm² by 25 Å, with a dipole correction. Its k-mesh is 2×2 shifted for structures and 2×2 shifted for energies, which are extrapolated from a Gaussian smearing of 0.2 eV. Each energy had a search for lower electronic states. rev-vdW-DF2's also tested for a magnet, and the other methods have spin only where it found one. Wavenumbers are with the slab held still, so by the reduced mass the stretch of a bond to one of its atoms is too low, by up to about half where that atom is much the lighter. Reactants and products are each at their lowest found, and apart, from runs that aren't among those timed here. For a metal complex that any cycle doses, a whole silane, H2, O2, O3 and N2O, that is only among the forms in which it lands from the gas. Atoms count as bonded within 1.22 times the sum of their covalent radii plus 0.1 Å, and hollows of different stacking aren't told apart.", "search": "The learned potential PET-MAD began 32 scans, and refined the lowest, which it also tried at 24 other places. Another learned potential climbed from 32 copies of the lowest tops. DFT tried 2 of the lowest paths, and a lower one may exist. Moves between sites and conformers are taken to be faster than the step. One calculator jumped between all these structures, which is the likely cause of any warning on its trajectory's energy.", "known_errors": ["Against 15 barriers of small molecules on Ru, Rh, Ir and NiAl, derived from measurements (three are those of functionals that match molecular beams, one of them RPBE), the mean absolute error was 0.41 eV (46% of the mean size) in rev-vdW-DF2, 0.50 (55%) in r²SCAN+rVV10, 0.35 (39%) in optB88-vdW and 0.16 (18%) in RPBE. On average rev-vdW-DF2 put the 7 from the gas 0.56 eV (77%) too low, the 5 splittings on the surface 0.29 eV (31%) too low and the 3 recombinations 0.28 eV (22%) too high. In rev-vdW-DF2, 29 differences between them of over 0.2 eV (0.87 on average) were 58% off, and 86% had the right sign. So rev-vdW-DF2 missed our pass mark (0.2 eV and 25%, with differences under 50% off and 85% right in sign). RPBE met it. Trends between faces are barely tested. No measured case had a halogen, a precursor or a large ligand, or was on Mo or a silicide.", "In all 26 whole reactions that were checked against tabulated enthalpies (of metal halides, carbonyls and RuO₄), all four methods put the way from the gaseous precursor to the film too far uphill, by a mean 1.6 to 1.9 eV a molecule (47% to 57% of the mean size). Their spread doesn't show this error, and how it's shared among the steps is unknown.", "A random 162 steps were searched again on PET-MAD alone, about three times as hard and from another seed. In rev-vdW-DF2 its top was over 0.1 eV lower (about 14% of a typical barrier) in 24, and that much higher in 11. Only 10 of the lower ones were converged saddles that lead to the products, and those were at most 0.5 eV lower.", "As a test of the program alone, VASP made r²SCAN+rVV10 single points on the same structures for 1099 steps of smaller fragments without spin. Its barriers differed from our DFT code's by a mean 0.004 eV (0.6% of their mean size), and by at most 0.03."], "outcome": "On the lowest proposed path DFT found no saddle, and its start relaxed straight to the products. The top is no stationary point: DFT relaxed it with its reacting coordinates held where PET-MAD's path was highest, and with springs on any other bond within the adsorbate that was about to part.", "top_above_the_reactants_eV": {"rev-vdW-DF2": 0.06, "r²SCAN+rVV10": 0.11, "optB88-vdW": -0.01, "RPBE": -0.26, "range": "0.37 eV, 336% of their mean size (0.12 eV without RPBE)"}, "reaction_energy_eV": {"rev-vdW-DF2": -0.36, "r²SCAN+rVV10": -0.35, "optB88-vdW": -0.36, "RPBE": -0.62, "range": "0.27 eV, 64% of their mean size (0.01 eV without RPBE)", "signs": "agree"}, "rates": {"about": "By transition-state theory, at kT/h over the highest in free energy of the top and the two sides, with no tunnelling, diffusion or count of equivalent paths. Where two fragments meet, a constant is per site, and is to be multiplied by both coverages. The adsorbate's atoms vibrate harmonically on a rigid slab, with imaginary modes and those under 50 cm⁻¹ raised to that, which understates the entropy of what is loosely bound.", "°C": [200, 300, 400], "forward": {"rev-vdW-DF2_zero_point_change_to_the_top_eV": -0.02, "rev-vdW-DF2_prefactor_over_the_top_at_300_°C_per_s": "8.2e+12", "log10_rate_constant_per_s": {"rev-vdW-DF2": [12.5, 12.6, 12.7], "r²SCAN+rVV10": [11.9, 12.1, 12.3], "optB88-vdW": [13.0, 13.1, 13.1], "RPBE": [13.0, 13.1, 13.1], "range": [1.1, 1.0, 0.8], "range_without_RPBE": [1.1, 1.0, 0.8]}}, "backward": {"rev-vdW-DF2_zero_point_change_to_the_top_eV": -0.04, "rev-vdW-DF2_prefactor_over_the_top_at_300_°C_per_s": "7.9e+12", "log10_rate_constant_per_s": {"rev-vdW-DF2": [8.9, 9.7, 10.2], "r²SCAN+rVV10": [8.5, 9.3, 9.8], "optB88-vdW": [9.4, 10.1, 10.6], "RPBE": [6.6, 7.8, 8.7], "range": [2.8, 2.3, 1.9], "range_without_RPBE": [0.9, 0.8, 0.8]}}}, "in_rev-vdW-DF2": {"apart": {"Co(CH3N(CH2)CH2CH2N(CH3)CH3)Cl2*": "Co to 3 Co and 2 Si; C to 1 Si; N to 1 Co; Cl to 1 Co (×2)", "CoCl2*": "Co to 3 Co and 2 Si; Cl to 1 Co (×2)", "CH3N(CH2)CH2CH2N(CH3)CH3*": "C to 1 Si; N to 1 Co (×2)"}, "along_the_path": {"top": {"eV_against_the_top_on_the_structures_mesh": 0.0, "parting_Co1–N16_Å": 2.65, "bonded": "Co to 2 Co and 2 Si; C to 1 Si; N to 1 Co; Cl to 1 Co (×2)"}, "after": {"eV_against_the_top_on_the_structures_mesh": -0.04, "parting_Co1–N16_Å": 3.24, "bonded": "Co to 3 Co and 2 Si; C to 1 Si; N to 1 Co; Cl to 1 Co (×2)"}}, "at_the_top": {"bonds_to_the_slab_Å": {"Co1–Si(s)": [2.18, 2.27], "Co1–Co(s)": [2.55, 2.68], "C2–Si(s)": [1.97], "N5–Co(s)": [2.07], "Cl25–Co(s)": [2.27], "Cl26–Co(s)": [2.25]}, "own_bonds_Å": {"C2–N5": 1.5, "N5–C6": 1.49, "N5–C10": 1.5, "C10–C13": 1.52, "C13–N16": 1.48, "N16–C17": 1.47, "N16–C21": 1.47, "Co1–Cl25": 2.32, "Co1–Cl26": 2.27}, "bader_charge_e": -1.36, "bader_charges_e": {"Co1": 0.17, "C2": -0.3, "N5": -0.91, "C6": 0.28, "C10": 0.28, "C13": 0.3, "N16": -0.92, "C17": 0.3, "C21": 0.3, "Cl25": -0.56, "Cl26": -0.53}, "work_function_eV": {"clean": 4.79, "with_it": 4.18}, "d_band_centre_of_the_bonded_atoms_when_clean_eV": -1.12, "moment_of_the_cell_μB": 0.89, "largest_move_of_a_slab_atom_Å": 0.21, "wavenumbers_cm-1": "29 76 78 96 108 118 133 147 155 161 171 195 204 221 234 258 261 271 273 286 314 332 353 403 417 445 488 531 569 700 795 799 849 952 968 994 1004 1038 1065 1090 1109 1121 1140 1156 1167 1216 1220 1257 1298 1326 1360 1380 1385 1399 1403 1410 1418 1424 1427 1433 1441 1445 1455 2760 2840 2866 2881 2896 2902 2911 2940 2966 2982 3000 3009 3024 3032 3050", "structure_Å": "Co1 0.00 0.00 1.27; C2 -5.71 1.54 2.07; H3 -6.48 1.37 2.83; H4 -5.21 2.50 2.27; N5 -4.68 0.44 2.06; C6 -5.37 -0.81 2.49; H7 -6.27 -0.98 1.87; H8 -4.70 -1.67 2.39; H9 -5.70 -0.70 3.54; C10 -3.54 0.59 3.02; H11 -3.95 0.54 4.05; H12 -2.91 -0.30 2.86; C13 -2.69 1.84 2.85; H14 -3.00 2.62 3.58; H15 -2.84 2.26 1.84; N16 -1.23 1.59 3.01; C17 -0.94 0.96 4.31; H18 -1.37 -0.05 4.36; H19 -1.35 1.57 5.14; H20 0.15 0.88 4.43; C21 -0.56 2.89 2.97; H22 -0.89 3.54 3.81; H23 -0.84 3.43 2.03; H24 0.53 2.76 2.99; Cl25 -0.78 -1.94 2.30; Cl26 1.95 0.51 2.33; Co(s) -1.59 0.03 -0.89; Si(s) 0.57 -0.95 -0.71; Si(s) -0.05 1.75 -0.02; Co(s) 2.19 0.55 0.09; Si(s) -6.25 1.68 0.18; Co(s) -4.06 0.49 0.08; Co(s) -0.95 -2.50 0.10"}}, "notes": ["Whatever has over nine atoms other than H is in a wider cell than the rest. Each energy is taken against its own cell's clean slab.", "In RPBE the top lies below the reactants or the products, so the barrier is only the rise to the higher of those."], "doubts": ["Some of these results are doubtful; see the notes after them."], "notes_on_the_results": {"doubts": ["The top has a moment, but r²SCAN+rVV10 would make the whole slab a magnet. So that method ran without spin, and its energy includes rev-vdW-DF2's change with spin, of -0.01 eV."]}, "run_times": ["a search for a fragment's poses with the learned potential PET-MAD (154 atoms): 1,745 s on 16 vCPUs (AMD EPYC).", "a search for a step's saddles with the learned potential PET-MAD (154 atoms): 2,785 s on 16 vCPUs (AMD EPYC).", "rev-vdW-DF2 search for a saddle and its ends in our DFT code, with the learned potential PET-MAD choosing the steps, 2 runs (154 atoms): 4,383 to 7,664 s each on 16 vCPUs (AMD EPYC, Intel Xeon).", "rev-vdW-DF2 relaxation of a slab in our DFT code (128 atoms): 64 s on 16 vCPUs (AMD EPYC).", "rev-vdW-DF2 single point on a slab in our DFT code, with a search for lower electronic states, 4 runs (128 to 154 atoms): 45 to 2,660 s each on 16 vCPUs (AMD EPYC, Intel Xeon).", "r²SCAN+rVV10 single point on a slab in our DFT code, with a search for lower electronic states, 2 runs (128 to 154 atoms): 183 to 196 s each on 16 vCPUs (AMD EPYC).", "optB88-vdW single point on a slab in our DFT code, with a search for lower electronic states, 2 runs (128 to 154 atoms): 63 to 2,055 s each on 16 vCPUs (AMD EPYC, Intel Xeon).", "RPBE single point on a slab in our DFT code, with a search for lower electronic states, 2 runs (128 to 154 atoms): 44 to 394 s each on 16 vCPUs (AMD EPYC).", "searches for saddles and their ends with a learned potential, and not DFT (154 atoms): 37 s on one shared H100.", "rev-vdW-DF2 force constants of an adsorbate by finite differences in our DFT code, 5 runs (154 atoms): 1,574 to 2,763 s each on 16 vCPUs (AMD EPYC)."]}